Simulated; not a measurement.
{"formula": "NiAl2S4", "space_group": "P4_122", "property": "effective masses", "method": {"name": "r²SCAN without spin–orbit coupling or phonons, as the bare bands' conductivity masses, averaged over each edge's carriers at 300 K", "program": "The DFT code and BoltzTraP2 26.3.1"}, "notes": ["A carrier's mass is the harmonic mean over directions.", "The distance to the next band is the least at one k-point, among the states within 0.1 eV of the edge.", "The moments are held in their order, which a real crystal may have lost at 300 K. Another order, even of nearly the same energy, can halve or double a heavy mass.", "The remaining notes are on the crystal's structure and ground state.", "r²SCAN can choose the wrong magnetic order, or give one to a crystal that really has none."], "caution": "Some of these results are doubtful; see the notes after them.", "values": {"electron_mass_mₑ": 5.0, "electron_masses_by_direction_mₑ": {"in the ab plane": 7.4, "along c": 3.0}, "electron_density_of_states_mass_mₑ": 5.7, "effective_density_of_conduction_states_at_300_K_per_cm3": 3.4e+20, "distance_to_the_next_conduction_band_of_its_spin_eV": 0.01, "hole_mass_mₑ": 1.7, "hole_masses_by_direction_mₑ": {"in the ab plane": 3.2, "along c": 0.89}, "hole_density_of_states_mass_mₑ": 3.8, "effective_density_of_valence_states_at_300_K_per_cm3": 1.8e+20, "distance_to_the_next_valence_band_of_its_spin_eV": 0.0}, "structure": {"cell": {"a": 7.008, "c": 9.946}, "sites": [["Ni", "4a", 0, 0.2463, 0], ["Al", "4b", 0.5, 0.2421, 0], ["Al", "4c", 0.2505, 0.2505, 0.375], ["S", "8d", 0.0134, 0.2495, 0.7574], ["S", "8d", 0.2509, 0.4825, 0.9919]], "relaxed_in": "r²SCAN", "starting_structure": "a calculated one from the Open Quantum Materials Database"}, "ground_state": {"method": "r²SCAN", "program": "dft", "energy_above_hull_meV_per_atom": 0, "magnetic_order": "antiferromagnetic"}, "notes_on_the_results": {"notes": ["The gap of these bands, 1.56 eV, is well under HSE06's, 2.68, but HSE06 can overstate the gaps of such compounds, so either may be the nearer.", "The magnetic cell is twice as large as the crystal's primitive cell. That folds the bands, so the next band can be the same one, brought from another wavevector.", "The remaining notes are on the crystal's structure and ground state.", "Without a U, the gap in r²SCAN of a compound with moments on an open d shell can be several times too narrow."], "on_the_method": {"known_error": "We have no test on magnets or on bands as narrow as its electrons', whose masses depend strongly on the functional, and whose real carriers often hop as small polarons."}}, "run_times": {"this_property": ["r²SCAN single point with band energies, 10 runs (56 atoms, 48 k-points, spin-polarised): from 36 s (bands at 1 k-point) to 10 min (bands at 160 k-points) on 16 vCPUs (AMD EPYC), summing to 52 min.", "BoltzTraP2, band interpolation and Boltzmann transport (56 atoms, 34 bands, 412 irreducible k-points): 10 s on 4 vCPUs (Intel Xeon).", "Together these used 14 vCPU-hours."]}}